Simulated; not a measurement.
{"formula": "BaCeN2", "space_group": "P6_3/mmc", "property": "lattice thermal conductivity", "of": {"temperature_K": 300}, "method": {"name": "the phonons' Boltzmann equation with three-phonon, four-phonon and isotope scattering, and wave-like tunnelling between branches, on forces from r²SCAN", "program": "The DFT code, phono3py 4.13 and FourPhonon 1.3, with our own scripts for the force constants", "known_error": "In our test of r²SCAN near 300 K on 7 crystals with such strongly damped phonons, it was typically a factor of 1.4 from the measured value, and mostly too low."}, "notes": ["The crystal is taken as perfectly ordered, and any mixing of its elements on one kind of site, as in a solid solution, would usually lower the conductivity, and greatly if their masses differ widely.", "The conductivity is a mean over directions, for the perfect lattice as it is at 0 K, whether or not that survives to this temperature.", "The force constants were fitted to the forces in 78 randomly displaced supercells, with Born charges found by perturbation theory with r²SCAN.", "The strongest bonds set the cubic forces' share, which says little of a loosely held atom.", "The carriers' medians are weighted by the heat that each mode carries, and that of the free path needn't be the product of the other two. These medians follow whichever modes still carry the heat, so more scattering can raise them.", "Branches are counted from the lowest at each wavevector.", "The phonons' mesh has 1,445 wavevectors, and a listed mode's share of the heat is that of all its equivalent wavevectors together. The modes nearest Γ also stand for the longer waves that the mesh misses, so their shares, and those of the lowest frequencies, depend on the mesh.", "Tunnelling between branches is in the conductivity, and is left out of the shares of the heat and of the medians.", "Wavevectors q are in the reciprocal axes of the conventional cell."], "caution": "Some of these results are doubtful; see the notes after them.", "values": {"conductivity_W_per_m_K": 3.0, "conductivity_by_axis_W_per_m_K": {"a": 2.9, "b": 2.9, "c": 3.1}, "isotopically_pure_conductivity_W_per_m_K": 3.0, "conductivity_in_100_nm_grains_W_per_m_K": 2.5, "conductivity_by_axis_within_one_100_nm_grain_W_per_m_K": {"a": 2.5, "b": 2.5, "c": 2.4}, "frequency_below_which_heat_is_carried_in_100_nm_grains_cm-1": {"50%": 81, "90%": 245}, "percent_of_heat_by_the_lowest_three_branches_in_100_nm_grains": 38, "lattice_thermal_diffusivity_mm2_per_s": 1.5, "isochoric_heat_capacity_MJ_per_m3_K": 2.04, "heat_carriers": {"median_free_path_nm": 7.0, "median_speed_km_per_s": 2.3, "median_lifetime_ps": 3.6, "percent_of_heat_capacity_that_carries_half_the_heat": 3.5}, "frequency_below_which_heat_is_carried_cm-1": {"50%": 71, "90%": 216}, "percent_of_heat_by_frequency_cm-1": {"0 to 50": 34, "50 to 100": 35, "100 to 150": 17, "150 to 200": 3, "200 to 250": 3, "250 to 300": 2, "300 to 350": 2, "over 350": 4}, "percent_of_heat_by_branch": {"1": 13, "2": 17, "3": 16, "4": 11, "5": 9, "6": 4, "7 to 24": 31}, "modes_that_carry_the_most_heat": [{"branch": 2, "at": "q = (1/17, 0, 1/5)", "equivalent_wavevectors": 12, "frequency_cm-1": 25, "speed_km_per_s": 3.0, "lifetime_ps": 33, "percent_of_heat": 4.2}, {"branch": 3, "at": "q = (0, 0, 1/5)", "equivalent_wavevectors": 2, "frequency_cm-1": 29, "speed_km_per_s": 5.5, "lifetime_ps": 48, "percent_of_heat": 3.5}, {"branch": 3, "at": "q = (1/17, 0, 0)", "equivalent_wavevectors": 6, "frequency_cm-1": 32, "speed_km_per_s": 4.9, "lifetime_ps": 15, "percent_of_heat": 3.0}, {"branch": 3, "at": "q = (1/17, 0, 1/5)", "equivalent_wavevectors": 12, "frequency_cm-1": 39, "speed_km_per_s": 4.6, "lifetime_ps": 9.7, "percent_of_heat": 2.8}, {"branch": 1, "at": "q = (1/17, 0, 1/5)", "equivalent_wavevectors": 12, "frequency_cm-1": 19, "speed_km_per_s": 2.4, "lifetime_ps": 24, "percent_of_heat": 1.8}, {"branch": 5, "at": "q = (1/17, 0, 2/5)", "equivalent_wavevectors": 12, "frequency_cm-1": 60, "speed_km_per_s": 4.8, "lifetime_ps": 7.2, "percent_of_heat": 1.7}, {"branch": 1, "at": "q = (1/17, 0, 0)", "equivalent_wavevectors": 6, "frequency_cm-1": 13, "speed_km_per_s": 2.1, "lifetime_ps": 44, "percent_of_heat": 1.7}, {"branch": 2, "at": "q = (1/17, 0, 0)", "equivalent_wavevectors": 6, "frequency_cm-1": 15, "speed_km_per_s": 2.4, "lifetime_ps": 35, "percent_of_heat": 1.6}], "heat_capacity_weighted_anharmonic_linewidth_percent_of_frequency": 5.5, "cubic_forces_at_classical_thermal_displacements_percent_of_harmonic": 14, "four_phonon_percent_of_heat_carrying_phonons_scattering": 9, "tunnelling_percent_of_conductivity": 11}, "structure": {"cell": {"a": 3.669, "c": 12.651}, "sites": [["Ba", "2c", "1/3", "2/3", 0.25], ["Ce", "2a", 0, 0, 0], ["N", "4f", "1/3", "2/3", 0.5967]], "relaxed_in": "r²SCAN", "starting_structure": "a calculated one from the Materials Project"}, "ground_state": {"method": "r²SCAN", "program": "dft", "energy_above_hull_meV_per_atom": 0, "magnetic_order": "none"}, "notes_on_the_results": {"notes": ["The conductivity would be 9% higher without four-phonon scattering, and 1% lower in the relaxation-time approximation.", "Our own correction for the longest sound waves, which phono3py's mesh samples poorly, gives 7% of the conductivity.", "The grains' walls are taken to scatter every phonon. The conductivity in grains includes 0.32 W/(m K) of tunnelling, which was calculated again with the walls' scattering added to the modes' widths. The values by axis within one grain include tunnelling.", "Tunnelling isn't calculated again for the mean values without four-phonon scattering and with one isotope of each element, but is held at 0.32 W/(m K).", "By the fitted force constants, the lowest optical mode at Γ is 52 cm⁻¹, moving the atoms mostly perpendicular to c, with 89% of its kinetic energy on Ce and 11% on N; and the lowest mode of the waves that double the cell, at A, is 29 cm⁻¹, moving the atoms mostly perpendicular to c, with 50% of its kinetic energy on Ce and 41% on Ba. Under 40 cm⁻¹ the fit can be off by tens of cm⁻¹, and can hide a weak instability. A mode can be low because its atoms are heavy, so these shares needn't show which atom is held most loosely.", "At 300 K its phonons are strongly damped. Heat then also shifts their frequencies, which is left out, and can change the value by a third or more.", "A separate calculation of its harmonic spectrum, by frozen waves, found no imaginary mode at its own wavevectors.", "The remaining notes are on the crystal's structure and ground state.", "Learned potentials relaxed some other structures of this formula and put them higher, and DFT didn't calculate them, so one may still be lower.", "At its size, the gap in r²SCAN is typically 20 to 40% too narrow, by our tests, and can be under half the real one."]}, "run_times": {"this_property": ["Drawing of randomly displaced supercells: 1 s on 4 vCPUs (Intel Xeon).", "r²SCAN single point, 60 runs: from 9 s (40 atoms, 10 k-points) to 20 s (40 atoms, 24 k-points) on 16 vCPUs (AMD EPYC), summing to 12 min.", "r²SCAN single point, 22 runs: from 18 s (24 atoms, 18 k-points) to 39 s (32 atoms, 15 k-points) on 4 vCPUs (AMD EPYC), summing to 9.2 min.", "r²SCAN DFPT permittivity and Born charges with their ground state (8 atoms, 243 k-points, 400-point k-mesh for the field's response in a reduced basis, 1,024-point k-mesh for the sum of the electric susceptibility): 86 s on 16 vCPUs (AMD EPYC).", "phono3py and FourPhonon, phonon Boltzmann transport with three-phonon scattering and randomly sampled four-phonon processes, after a fit of force constants to given forces (8 atoms, 1,445 three-phonon q-points): 3.8 min on 16 vCPUs (Intel Xeon).", "Together these used 5.3 vCPU-hours."]}}